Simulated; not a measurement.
{"formula": "Y4GaSn", "space_group": "C2/c", "property": "magnetic ordering temperature, exchange couplings and magnons", "method": {"name": "r²SCAN linear response, with a classical Monte Carlo", "program": "The DFT code and UppASD 6.0.2"}, "notes": ["The spins are turned slightly, with all the electrons free to relax, and the energy is mapped on E = −Σ J e·e over pairs of unit vectors, so a positive J favours parallel spins.", "The Curie–Weiss temperature is much rougher than an ordering temperature, and can have the wrong sign where couplings compete.", "A coupling's neighbours are the number of such pairs that an atom of its first site has, on average.", "An element's sites are numbered as they come in the structure.", "The values leave out spin–orbit coupling.", "The remaining notes are on the crystal's structure and ground state.", "r²SCAN can give a metal moments that are too large, or that the real one lacks, and can choose the wrong order."], "caution": "Some of these results are doubtful; see the notes after them.", "values": {"curie_temperature_K": 119, "mean_field_temperature_K": 229, "curie_weiss_temperature_K": 227, "model_keeps_the_order": true, "magnon_bandwidth_meV": 450, "mean_spins_with_what_they_induce_μB": {"Y1": 0.53, "Y2": 0.4}, "chief_couplings": [{"pair": "Y2–Y2", "distance_Å": 3.42, "neighbours": 1, "J_meV": 7.1}, {"pair": "Y2–Y2", "distance_Å": 3.73, "neighbours": 2, "J_meV": 2.1}, {"pair": "Y1–Y1", "distance_Å": 3.52, "neighbours": 1, "J_meV": 15.9}, {"pair": "Y1–Y1", "distance_Å": 3.62, "neighbours": 1, "J_meV": 12.9}, {"pair": "Y1–Y1", "distance_Å": 3.62, "neighbours": 1, "J_meV": 9.3}, {"pair": "Y1–Y1", "distance_Å": 5.13, "neighbours": 1, "J_meV": -6.1}, {"pair": "Y1–Y2", "distance_Å": 3.6, "neighbours": 2, "J_meV": 12.7}, {"pair": "Y1–Y2", "distance_Å": 3.7, "neighbours": 1, "J_meV": 0.49}, {"pair": "Y1–Y2", "distance_Å": 3.75, "neighbours": 1, "J_meV": 7.3}, {"pair": "Y1–Y2", "distance_Å": 3.77, "neighbours": 1, "J_meV": 9.8}]}, "structure": {"cell": {"a": 9.006, "b": 13.635, "c": 6.228, "beta": 116.33}, "sites": [["Y", "8f", 0.1148, 0.1799, 0.0738], ["Y", "8f", 0.2057, 0.425, 0.3157], ["Ga", "4e", 0, 1.0013, 0.25], ["Sn", "4e", 0, 0.6231, 0.25]], "relaxed_in": "r²SCAN", "starting_structure": "a calculated one from the Alexandria database"}, "ground_state": {"method": "r²SCAN", "program": "dft", "energy_above_hull_meV_per_atom": 87, "magnetic_order": "ferromagnetic"}, "notes_on_the_results": {"notes": ["No d or f shell in it has a moment of over 0.25 μB, so the model takes the atoms with the largest moments for its spins. Such moments needn't act as rigid spins, so its temperatures may be far off.", "In this calculation it is a metal.", "All of one atom's couplings add up to: Y1 +64.1, Y2 +53.5 meV. The model fades them out between 12 and 24 Å, and each sum is of the faded ones, though the chief couplings are given whole. Couplings that aren't listed change these sums markedly.", "In the model this order is stable against every small turn, so no spiral, canting or other order lies lower.", "Moments this small change their size as they turn, which the model leaves out, so the temperatures may be wrong by a factor of two or more. Couplings that oppose this order cancel 43% of those that favour it. The Monte Carlo's figure is sensitive to errors in that share.", "The magnons are from linear spin-wave theory without anisotropy, and the long waves depend too much on distant couplings to be settled. The higher magnons would be broadened by the electrons' spin flips. The model holds these small moments at a fixed size, so its magnons may be far off.", "The response is on a k-mesh of 288 points, with a smearing of 0.1 eV.", "A metal's distant couplings converge slowly. In our test on 142 metals of up to 16 atoms, by the force theorem, a k-mesh 1.5 times as fine, with the couplings faded out by 36 Å, changed the mean-field temperature by a median 1%. It changed those stiffnesses and magnon speeds that we would give as values by a median 3%, and one in ten by over 14%, and it reversed the order's stability against small turns in 9 of the metals."]}, "run_times": {"this_property": ["r²SCAN single point (12 atoms, 54 k-points, spin-polarised, light settings): 21 s on 4 vCPUs (AMD EPYC).", "r²SCAN single point with exchange couplings (12 atoms, 288 k-points, spin-polarised): 22 min on 16 vCPUs (Intel Xeon).", "UppASD, classical Heisenberg Monte Carlo temperature scan with the model's ground state and spin waves (8 spins and 5,380 couplings per cell, supercells of some thousands of spins): 5.9 min on 4 vCPUs (AMD EPYC).", "Together these used 6.3 vCPU-hours."]}}